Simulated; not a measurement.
{"formula": "Na4ScIn3Si8O24", "space_group": "C2", "property": "orbital make-up of the electronic states", "method": {"name": "r²SCAN, with Löwdin's projections of the states", "program": "our DFT code", "known_error": "In our tests on 61 crystals, our DFT code and VASP agreed within 0.05 eV on a centre and 1 point on a share nine times in ten, but another choice of orbitals often changes a share by 10 to 60% of itself, and typically moves a centre by 0.1 eV, or by 0.3 for an early metal's d and 0.7 for a metal's p."}, "notes": ["Our DFT code projects the states on free atoms' orbitals, made orthogonal by Löwdin's method, and our own script averages over energy, so counts and shares are approximate.", "A shell's centre is the mean energy of the middle 80% of its filled states, over all its element's atoms, and its marks are the means around their 10% and 90% points. Its count includes its share of the bonds, so a formally empty shell has one too.", "What a shell has below the lowest energy that is counted, as in the 2s bands of N, O and F, is left out, so its count can be short.", "Energies are from the valence-band top, and states are counted down to −12 eV, or −17 for In 5s. A shell may have gaps between its marks, so its centre is a mean and needn't be a level. Weight in a distant band can pull a mark far out, and the centre too.", "The shares of the highest filled and the lowest empty state are means over any states that are degenerate with them. Those within 0.3 eV can differ, since a flatter band nearby can outweigh that state.", "The d shell of Sc is wide enough to take in part of the neighbours' states, so its weight in the filled states can be too high.", "These states are calculated without spin–orbit coupling, which would split In 5p.", "The remaining notes are on the crystal's structure and ground state.", "The gap in r²SCAN is typically 20 to 30% too narrow, by our tests."], "caution": "Some of these results are doubtful; see the notes after them.", "structure": {"cell": {"a": 12.251, "b": 9.114, "c": 9.917, "beta": 123.16}, "sites": [["Na", "2a", 0, -0.0024, 0], ["Na", "2b", 0, 0.5, 0.5], ["Na", "4c", 0.251, 0.8947, 0.7529], ["Sc", "2a", 0, 0.5905, 0], ["In", "2b", 0, 0.0923, 0.5], ["In", "4c", 0.2488, 0.8013, 0.249], ["Si", "4c", 0.0012, 0.2841, 0.7935], ["Si", "4c", -0.0005, 0.7836, 0.2912], ["Si", "4c", 0.2499, 0.1118, 0.4575], ["Si", "4c", 0.2489, 0.6095, 0.9578], ["O", "4c", 0.0301, 0.4431, 0.1681], ["O", "4c", 0.036, 0.9435, 0.6794], ["O", "4c", 0.0471, 0.7745, 0.1669], ["O", "4c", 0.0484, 0.279, 0.6684], ["O", "4c", 0.1149, 0.2062, 0.9634], ["O", "4c", 0.1142, 0.7091, 0.4635], ["O", "4c", 0.136, 0.189, 0.2865], ["O", "4c", 0.136, 0.6854, 0.7852], ["O", "4c", 0.1976, 0.6163, 0.0785], ["O", "4c", 0.2019, 0.1166, 0.582], ["O", "4c", 0.2153, 0.4522, 0.5731], ["O", "4c", 0.2152, 0.9497, 0.0708]], "relaxed_in": "r²SCAN", "starting_structure": "a calculated one from the Materials Project"}, "values": {"filled_shells": {"Sc 3d": {"electrons_per_atom": 1.1, "centre_eV": -2.71, "lower_mark_eV": -4.9, "upper_mark_eV": -0.8}, "In 5s": {"electrons_per_atom": 0.5, "centre_eV": -5.34, "lower_mark_eV": -6.7, "upper_mark_eV": -2.8}, "In 5p": {"electrons_per_atom": 0.7, "centre_eV": -3.57, "lower_mark_eV": -5.3, "upper_mark_eV": -1.5}, "Si 3p": {"electrons_per_atom": 0.9, "centre_eV": -4.22, "lower_mark_eV": -6.7, "upper_mark_eV": -1.6}, "O 2p": {"electrons_per_atom": 5.1, "centre_eV": -2.39, "lower_mark_eV": -5.8, "upper_mark_eV": -0.4}}, "shares_within_0.3_eV_of_the_valence_band_top_percent": {"O 2p": 97, "Si 3p": 1, "the rest": 2}, "shares_within_0.3_eV_of_the_conduction_band_bottom_percent": {"In 5s": 29, "O 2p": 8, "Si 3p": 2, "In 5p": 1, "the rest": 60}, "shares_of_the_highest_filled_state_percent": {"O 2p": 97, "the rest": 2}, "shares_of_the_lowest_empty_state_percent": {"In 5s": 28, "O 2p": 6, "Si 3p": 1, "the rest": 65}}, "ground_state": {"method": "r²SCAN", "program": "our DFT code", "energy_above_hull_meV_per_atom": 0, "magnetic_order": "none"}, "notes_on_the_results": {"notes": ["The rest of the states lies in shells that aren't named, such as most elements' outer s, or in no orbital, as between the atoms. At the conduction-band bottom it is so large that the named shells are a poor description. Most metals' empty p shells aren't projected on, so their neighbours' counts and shares take in part of that weight."]}, "run_times": {"this_property": ["Our DFT code, r²SCAN single point with density of states (40 atoms, 4×4×4 k-mesh, 9×9×9 k-mesh for the density of states): 8.1 min on 16 vCPUs (Intel Xeon)."]}}